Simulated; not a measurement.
{"formula": "C12H10N2O5", "space_group": "P-1", "property": "orbital make-up of the electronic states", "method": {"name": "r²SCAN+rVV10, with Löwdin's projections of the states", "program": "our DFT code", "known_error": "In our tests on 61 crystals, our DFT code and VASP agreed within 0.05 eV on a centre and 1 point on a share nine times in ten, but another choice of orbitals often changes a share by 10 to 60% of itself, and typically moves a centre by 0.1 eV, or by 0.3 for an early metal's d and 0.7 for a metal's p."}, "notes": ["Our DFT code projects the states on free atoms' orbitals, made orthogonal by Löwdin's method, and our own script averages over energy, so counts and shares are approximate.", "A shell's centre is the mean energy of the middle 80% of its filled states, over all its element's atoms, and its marks are the means around their 10% and 90% points. Its count includes its share of the bonds, so a formally empty shell has one too.", "Energies are from the valence-band top, and states are counted down to −12 eV. A shell may have gaps between its marks, so its centre is a mean and needn't be a level. Weight in a distant band can pull a mark far out, and the centre too.", "The shares of the highest filled and the lowest empty state are means over any states that are degenerate with them. Those within 0.3 eV can differ, since a flatter band nearby can outweigh that state.", "The rest of the states lies in shells that aren't named, such as most elements' outer s, or in no orbital, as between the atoms.", "The remaining notes are on the crystal's structure and ground state.", "In a crystal of molecules, the gap in r²SCAN+rVV10 was typically 35 to 45% narrower than by G₀W₀ in our tests."], "caution": "Some of these results are doubtful; see the notes after them.", "structure": {"cell": {"a": 6.189, "b": 6.811, "c": 13.619, "alpha": 97.66, "beta": 92.53, "gamma": 106.78}, "sites": [["C", "2i", 0.0423, 0.0429, 0.2205], ["C", "2i", 0.1142, 0.884, 0.1729], ["C", "2i", 0.1489, 0.9193, 0.82], ["C", "2i", 0.1869, 0.1994, 0.9525], ["C", "2i", 0.2294, 0.2621, 0.6052], ["C", "2i", 0.265, 0.0425, 0.9069], ["C", "2i", 0.2962, 0.3411, 0.048], ["C", "2i", 0.305, 0.6166, 0.4118], ["C", "2i", 0.3101, 0.2027, 0.5172], ["C", "2i", 0.3859, 0.5585, 0.3233], ["C", "2i", 0.3792, 0.3851, 0.6856], ["C", "2i", 0.4568, 0.7358, 0.4912], ["H", "2i", 0.0536, 0.6471, 0.058], ["H", "2i", 0.0495, 0.2177, 0.6137], ["H", "2i", 0.1359, 0.1339, 0.2883], ["H", "2i", 0.1259, 0.5663, 0.4212], ["H", "2i", 0.2084, 0.7959, 0.7836], ["H", "2i", 0.1949, 0.1111, 0.4548], ["H", "2i", 0.2596, 0.8423, 0.1997], ["H", "2i", 0.2709, 0.4698, 0.26], ["H", "2i", 0.4147, 0.0163, 0.9391], ["H", "2i", 0.4074, 0.5412, 0.8206], ["O", "2i", 0.1642, 0.7408, 0.5888], ["O", "2i", 0.2114, 0.4809, 0.0783], ["O", "2i", 0.2903, 0.4454, 0.7667], ["O", "2i", 0.4618, 0.3015, 0.0886], ["O", "2i", 0.4927, 0.1052, 0.346], ["N", "2i", 0.0001, 0.2295, 0.9112], ["N", "2i", 0.3713, 0.7935, 0.5833]], "relaxed_in": "r²SCAN+rVV10", "starting_structure": "a measured one from the Crystallography Open Database"}, "values": {"filled_shells": {"C 2p": {"electrons_per_atom": 2.7, "centre_eV": -5.09, "lower_mark_eV": -9.8, "upper_mark_eV": -1.2}, "H 1s": {"electrons_per_atom": 0.6, "centre_eV": -6.29, "lower_mark_eV": -10.4, "upper_mark_eV": -3.5}, "O 2p": {"electrons_per_atom": 4.6, "centre_eV": -3.33, "lower_mark_eV": -8.0, "upper_mark_eV": -0.9}, "N 2p": {"electrons_per_atom": 2.7, "centre_eV": -7.26, "lower_mark_eV": -10.8, "upper_mark_eV": -3.4}}, "shares_within_0.3_eV_of_the_valence_band_top_percent": {"C 2p": 63, "O 2p": 34, "N 2p": 1, "the rest": 1}, "shares_within_0.3_eV_of_the_conduction_band_bottom_percent": {"C 2p": 40, "O 2p": 32, "N 2p": 24, "the rest": 3}, "shares_of_the_highest_filled_state_percent": {"C 2p": 65, "O 2p": 34, "N 2p": 1, "the rest": 1}, "shares_of_the_lowest_empty_state_percent": {"O 2p": 38, "C 2p": 33, "N 2p": 24, "H 1s": 1, "the rest": 4}}, "ground_state": {"method": "r²SCAN+rVV10", "program": "our DFT code", "energy_above_hull_meV_per_atom": 320, "magnetic_order": "none"}, "notes_on_the_results": {"notes": ["What a shell has below the lowest energy that is counted, as in the 2s bands of N, O and F, is left out, so its count can be short. That limit may run through a band here, so the marks and centres of H 1s and N 2p may depend on it.", "The remaining notes are on the crystal's structure and ground state.", "Its volume ends 7% smaller than in the measured structure from which it began. The calculation leaves out thermal and zero-point expansion."]}, "run_times": {"this_property": ["Our DFT code, r²SCAN+rVV10 single point with density of states (58 atoms, 60 k-points, 450-point k-mesh for the density of states): 4.2 min on 16 vCPUs (Intel Xeon)."]}}